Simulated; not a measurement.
{"formula": "Hf6FeSi2", "space_group": "P-62m", "property": "magnetocrystalline anisotropy and orbital moments", "method": {"name": "r²SCAN with spin–orbit coupling, in the projected form, by second variation, summed by tetrahedra", "program": "dft", "known_error": "On 20 ferromagnetic metals in our tests, given their measured structures and orders, it had the measured easy direction for 16 and the anisotropy constant within a factor of two for 10, but another order can reverse its sign. r²SCAN has no unique form for spins that can tilt. On 60 random magnets with small cells, in the DFT code but with smearing, older PAW data and coarser k-meshes, the spin–orbit part in its multicollinear form, which we trust less, differed from the projected form's by a median of 21%, and had the other sign for 6. In the projected form, second variation came within 10% of self-consistent runs for 56 of the 58 of those that had both."}, "notes": ["With so heavy an element, second variation can be a third off a self-consistent result.", "The anisotropy is for 0 K, and includes the dipolar energy. We haven't tested the orbital moments against measurements.", "An element's sites are numbered as they come in the structure.", "The remaining notes are on the crystal's structure and ground state.", "r²SCAN puts the magnetic metals Cr, Fe and Co too low in energy beside many of their compounds, so one that has been made can seem unstable, most of all where that element is among its competing phases.", "r²SCAN can give a metal moments that are too large, or that the real one lacks, and can choose the wrong order."], "values": {"anisotropy_constant_MJ_per_m3": 1.04, "anisotropy_energy_meV_per_magnetic_atom": 1.1, "easy_axis": "c", "direction_is_clear_of_the_k_point_error": true, "spin_magnetisation_T": 0.16, "orbital_moments_μB": {"spins along c": {"Hf1": -0.008, "Fe": 0.041}, "spins along a": {"Hf1": -0.016, "Fe": 0.031}}}, "structure": {"cell": {"a": 7.384, "c": 3.555}, "sites": [["Hf", "3f", 0.4079, 0, 0], ["Hf", "3g", 0.7483, 0, 0.5], ["Fe", "1a", 0, 0, 0], ["Si", "2d", "1/3", "2/3", 0.5]], "relaxed_in": "r²SCAN", "starting_structure": "a calculated one from the Alexandria database"}, "ground_state": {"method": "r²SCAN", "program": "dft", "energy_above_hull_meV_per_atom": 109, "magnetic_order": "ferromagnetic"}, "notes_on_the_results": {"notes": ["Spin–orbit coupling is added to the collinear state by second variation. In r²SCAN the spin moments within atomic spheres are Hf1 0.08, Fe 1.83 μB.", "The easy axis is c. Spins at right angles to it, along a, cost 1.09 meV per magnetic atom more, so K = 1.04 MJ/m³, to within about 0.10 from the k-points and how they are summed.", "In meV per magnetic atom, the energy along a less that along c is made of +1.10 from spin–orbit coupling in second variation with smearing, −0.02 from removing the smearing and +0.00 from the dipolar fields between the atoms (without a sample's shape). Half the change in each element's spin–orbit energy is Hf +0.53, Fe +0.18, Si −0.01. That splits what two elements cause together equally between them, and would add up to the first part if second order were exact. Here the shares add up to +0.71, which is far from it, so they are at best a rough guide to which element causes the anisotropy.", "Orbital moments are means over a site's atoms, projected on orthogonalised (Löwdin) atomic orbitals, in second variation, and positive where parallel to the atom's spin.", "The anisotropy field 2|K|/M would be 16.5 T and the hardness 7.20, but no field, magnetic hardness or energy product is given as a value where μ₀M is under 0.2 T.", "The dipolar part is summed over the spin density of the run without spin–orbit coupling. It leaves out each atom's field on itself, taking an atom to be all the points that lie nearest to it.", "In its projected form, r²SCAN sees the spin density only along the direction that is being tested, so a tilt of the spins away from that direction has no exchange field.", "The finest k-mesh has 7,425 points. The directions' energies are summed on it by tetrahedra, which have no smearing but converge more slowly with the k-mesh. The density, the spin and orbital moments and the elements' shares have a Gaussian smearing of 0.1 eV. The PAW data and the cutoff, of 561 eV, are the defaults of the DFT code."]}, "run_times": {"this_property": ["r²SCAN single point (9 atoms, 275 k-points, spin-polarised): 72 s on 4 vCPUs (Intel Xeon).", "NumPy and SciPy, dipolar sum over the spin density: 8 s on 4 vCPUs (Intel Xeon).", "r²SCAN single point with force-theorem magnetic anisotropy, continued from the converged state, 2 runs (9 atoms, 275 k-points, spin-polarised): 12 min (2,200-point k-mesh for the non-self-consistent bands) and 27 min (7,425-point k-mesh for the non-self-consistent bands) on 4 vCPUs (Intel Xeon).", "Together these used 2.7 vCPU-hours."]}}